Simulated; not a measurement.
{"formula": "Mo3Ru", "space_group": "Pm-3n", "property": "orbital make-up of the electronic states", "method": {"name": "r²SCAN, with Löwdin's projections of the states", "program": "our DFT code", "known_error": "In our tests on 61 crystals, our DFT code and VASP agreed within 0.05 eV on a centre and 1 point on a share nine times in ten, but another choice of orbitals often changes a share by 10 to 60% of itself, and typically moves a centre by 0.1 eV, or by 0.3 for an early metal's d and 0.7 for a metal's p."}, "notes": ["Our DFT code projects the states on free atoms' orbitals, made orthogonal by Löwdin's method, and our own script averages over energy, so counts and shares are approximate.", "A shell's centre is the mean energy of the middle 80% of its filled states, over all its element's atoms, and its marks are the means around their 10% and 90% points. Its count includes its share of the bonds, so a formally empty shell has one too.", "Energies are from the Fermi level, and states are counted down to −12 eV, or −17 for Mo 4d. A shell may have gaps between its marks, so its centre is a mean and needn't be a level. Weight in a distant band can pull a mark far out, and the centre too.", "Densities of states are of both spins, and are converged to about 5%, except beside narrow peaks and in dips. Those at the Fermi level are averaged over about 0.1 eV, so beside a steep edge they take in its tail.", "The rest of the states lies in shells that aren't named, such as most elements' outer s, or in no orbital, as between the atoms. Most metals' empty p shells aren't projected on, so their neighbours' counts and shares take in part of that weight."], "values": {"filled_shells": {"Mo 4d": {"electrons_per_atom": 5.1, "centre_eV": -2.93, "lower_mark_eV": -5.0, "upper_mark_eV": -0.7}, "Ru 4d": {"electrons_per_atom": 7.1, "centre_eV": -3.21, "lower_mark_eV": -5.0, "upper_mark_eV": -1.0}}, "states_at_the_fermi_level_per_eV_per_atom": 1.0, "mean_states_per_eV_per_atom_in_ranges_from_the_fermi_level": {"−1.5 to 0 eV": 0.78, "−0.3 to 0 eV": 1.01, "0 to 0.3 eV": 1.13, "0 to 1.5 eV": 0.96}, "shares_at_the_fermi_level_percent": {"Mo 4d": 66, "Ru 4d": 27, "the rest": 7}, "states_at_the_fermi_level_per_eV_per_atom_of_its_element": {"Mo 4d": 0.88, "Ru 4d": 1.1}}, "structure": {"cell": {"a": 4.957}, "sites": [["Mo", "6c", 0.25, 0, 0.5], ["Ru", "2a", 0, 0, 0]], "relaxed_in": "r²SCAN", "starting_structure": "a calculated one from the Alexandria database"}, "ground_state": {"method": "r²SCAN", "program": "our DFT code", "energy_above_hull_meV_per_atom": 72, "magnetic_order": "none"}, "notes_on_the_results": {"notes": ["Within 1.5 eV of the Fermi level the density of states, per eV and atom and averaged over about 0.1 eV, is highest (1.26) at +1.35 eV. Within 1.5 eV of the Fermi level it is lowest (0.51) at −0.80 eV."]}, "run_times": {"this_property": ["Our DFT code, r²SCAN single point with density of states (8 atoms, 7×7×7 k-mesh, 13×13×13 k-mesh for the density of states): 31 s on 4 vCPUs (Intel Xeon)."]}}